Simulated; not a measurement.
{"formula": "Ca2(CN2)F2", "space_group": "P-3m1", "property": "phonon spectrum", "method": {"name": "harmonic phonons by finite displacements in r²SCAN", "program": "The DFT code for the forces and phonopy 4.13 for the interpolation, with our own scripts for the force constants and sums", "known_error": "In our tests of r²SCAN on insulators without moments, the highest optical frequency at Γ, without any longitudinal shift, was typically 1.3% from the measured one (91 crystals) and the entropy at 298 K 1.2% (62), with nine in ten within about 6 and 4%, but one soft polar mode was 30% too low."}, "notes": ["The force constants are from frozen waves at 8 distinct wavevectors, on a superlattice that is at least 15 Å across.", "The LO–TO splitting is from Born charges and ε∞ found by perturbation theory with r²SCAN.", "The optical frequencies at Γ are without the shift of the longitudinal modes.", "The sums over the modes are given whether or not the crystal survives to each temperature, and leave out anharmonicity and thermal expansion.", "An instability between the calculated wavevectors could be missed, as could a weak one to a uniform strain.", "The Debye temperature is that of a Debye spectrum with the same mean frequency, and can lie far from the usual one, which rests on the sound waves.", "The dispersion's lines are in the reciprocal axes of the conventional cell, and run from Γ up to the wave that doubles the primitive cell. A point with * is interpolated, which is least sure for the lowest branches, and can make a real mode imaginary. At ζ = 0 the longitudinal modes have their shift for that direction.", "The remaining notes are on the crystal's structure and ground state.", "The gap in r²SCAN is typically 20 to 30% too narrow, by our tests."], "values": {"has_imaginary_modes": false, "highest_frequency_cm-1": 2217, "optical_frequencies_at_gamma_cm-1": [104, 104, 238, 238, 265, 265, 265, 265, 280, 280, 307, 318, 318, 354, 665, 665, 1318, 2151], "highest_longitudinal_frequency_at_gamma_cm-1": 2217, "frequencies_at_zone_boundary_cm-1": {"A": [23, 23, 98, 98, 152, 159, 245, 245, 258, 258, 281, 281, 318, 318, 324, 382, 429, 665, 665, 1319, 2217], "L": [132, 133, 175, 176, 189, 203, 213, 251, 257, 272, 278, 292, 302, 328, 330, 358, 372, 668, 680, 1316, 2053], "M": [138, 148, 158, 163, 210, 223, 226, 236, 236, 268, 276, 286, 303, 327, 327, 355, 385, 668, 680, 1316, 2053]}, "dispersion_cm-1": {"(ζ, 0, 0)": {"ζ = 0": [0, 0, 0, 104, 104, 238, 246, 265, 265, 265, 265, 280, 307, 318, 318, 354, 427, 665, 676, 1318, 2151], "ζ = 1/8*": [33, 46, 85, 116, 135, 229, 235, 258, 261, 271, 276, 282, 292, 319, 336, 341, 426, 665, 677, 1318, 2134], "ζ = 1/4": [82, 88, 140, 163, 183, 203, 228, 252, 254, 265, 268, 283, 297, 320, 323, 353, 418, 666, 678, 1317, 2097], "ζ = 3/8*": [121, 125, 159, 171, 212, 222, 225, 242, 245, 246, 270, 285, 304, 319, 326, 359, 398, 667, 680, 1316, 2065], "ζ = 1/2": [138, 148, 158, 163, 210, 223, 226, 236, 236, 268, 276, 286, 303, 327, 327, 355, 385, 668, 680, 1316, 2053]}, "(ζ, ζ, 0)": {"ζ = 0": [0, 0, 0, 104, 104, 238, 246, 265, 265, 265, 265, 280, 307, 318, 318, 354, 427, 665, 676, 1318, 2151], "ζ = 1/6*": [94, 108, 159, 181, 190, 195, 220, 247, 258, 265, 270, 273, 301, 315, 326, 358, 410, 668, 678, 1317, 2085], "ζ = 1/4": [137, 156, 165, 196, 210, 213, 226, 245, 248, 268, 271, 278, 297, 305, 330, 365, 380, 671, 678, 1316, 2053], "ζ = 1/3*": [155, 155, 176, 200, 200, 204, 264, 264, 267, 270, 270, 275, 275, 283, 334, 364, 364, 675, 675, 1315, 2043], "ζ = 1/2": [138, 148, 158, 163, 210, 223, 226, 236, 236, 268, 276, 286, 303, 327, 327, 355, 385, 668, 680, 1316, 2053]}, "(0, 0, ζ)": {"ζ = 0": [0, 0, 0, 104, 104, 238, 238, 265, 265, 265, 280, 280, 304, 318, 318, 354, 441, 665, 665, 1318, 2217], "ζ = 1/8*": [9, 9, 40, 103, 103, 238, 238, 252, 264, 264, 280, 280, 311, 318, 318, 358, 439, 665, 665, 1318, 2217], "ζ = 1/4*": [16, 16, 79, 101, 101, 224, 241, 241, 262, 262, 280, 280, 318, 318, 319, 367, 436, 665, 665, 1319, 2217], "ζ = 3/8*": [21, 21, 99, 99, 118, 191, 244, 244, 260, 260, 281, 281, 318, 318, 323, 377, 431, 665, 665, 1319, 2217], "ζ = 1/2": [23, 23, 98, 98, 152, 159, 245, 245, 258, 258, 281, 281, 318, 318, 324, 382, 429, 665, 665, 1319, 2217]}}, "density_of_states": {"bin_width_cm-1": 200, "percent_of_modes": [21, 58, 2, 10, 0, 0, 5, 0, 0, 0, 5, 0]}, "mean_frequency_cm-1": 426, "mean_frequency_by_element_cm-1": {"Ca": 223, "C": 856, "N": 563, "F": 276}, "debye_temperature_of_the_mean_frequency_K": 817, "widest_gap_cm-1": 724, "branch_groups": [{"branches": 17, "range_cm-1": [0, 441], "kinetic_energy_percent": {"Ca": 35, "F": 35, "N": 24}}, {"branches": 2, "range_cm-1": [665, 680], "kinetic_energy_percent": {"C": 65, "N": 35}}, {"branches": 1, "range_cm-1": [1315, 1319], "kinetic_energy_percent": {"N": 100}}, {"branches": 1, "range_cm-1": [2043, 2217], "kinetic_energy_percent": {"C": 70, "N": 30}}], "zero_point_energy_meV_per_atom": 79.2, "vibrational_free_energy_meV_per_atom": {"50 K": 79, "100 K": 78, "200 K": 69, "298 K": 52, "600 K": -34, "1000 K": -202}, "vibrational_entropy_J_per_K_mol_atoms": {"50 K": 0.8, "100 K": 4.2, "200 K": 12.7, "298 K": 19.7, "600 K": 34.2, "1000 K": 46.0}, "isochoric_heat_capacity_J_per_K_mol_atoms": {"50 K": 2.2, "100 K": 8.4, "200 K": 15.9, "298 K": 18.9, "600 K": 22.2, "1000 K": 23.6}, "isochoric_specific_heat_at_298_K_J_per_g_K": 0.839, "mean_on_site_force_constant_N_per_m": {"Ca": 134, "C": 872, "N": 493, "F": 93}, "rms_displacement_along_one_axis_at_298_K_Å": {"Ca": 0.089, "C": 0.09, "N": 0.105, "F": 0.1}, "rms_displacement_along_one_axis_at_0_K_Å": {"Ca": 0.048, "C": 0.058, "N": 0.064, "F": 0.061}, "rms_displacement_by_axis_at_298_K_Å": {"Ca": {"c": 0.091, "perpendicular to c": 0.089}, "C": {"c": 0.085, "perpendicular to c": 0.092}, "N": {"c": 0.086, "perpendicular to c": 0.113}, "F": {"c": 0.098, "perpendicular to c": 0.102}}}, "structure": {"cell": {"a": 3.751, "c": 8.11}, "sites": [["Ca", "2d", "1/3", "2/3", 0.3005], ["C", "1a", 0, 0, 0], ["N", "2c", 0, 0, 0.1514], ["F", "2d", "1/3", "2/3", 0.5953]], "relaxed_in": "r²SCAN", "starting_structure": "a calculated one, made by putting other elements into a structure from the Materials Project or the Crystallography Open Database and relaxing it with the learned potential PET-OMat"}, "ground_state": {"method": "r²SCAN", "program": "dft", "energy_above_hull_meV_per_atom": 11, "magnetic_order": "none"}, "notes_on_the_results": {"notes": ["The zone's boundary is listed only where a wave doubles the cell. The softest mode there has 54% of its kinetic energy on Ca, 25% on F and 21% on N, and moves the atoms mostly perpendicular to c."]}, "run_times": {"this_property": ["r²SCAN single point, 29 runs: from 6 s (7 atoms, 192 k-points) to 22 s (14 atoms, 96 k-points) on 4 vCPUs (AMD EPYC), summing to 8.2 min.", "r²SCAN single point, 26 runs (28 atoms, 48 k-points): 11 to 19 s each on 16 vCPUs (AMD EPYC), summing to 5.7 min.", "r²SCAN DFPT permittivity and Born charges with their ground state (7 atoms, 108 k-points, further k-points of its own for the field's response): 11 s on 4 vCPUs (AMD EPYC).", "phonopy, phonon spectrum and thermal properties from given force constants (7 atoms): 2 s on 4 vCPUs (Intel Xeon).", "phonopy, phonon density of states from given force constants (7 atoms): 2 s on 4 vCPUs (Intel Xeon).", "phonopy, phonon dispersion from given force constants (7 atoms): 2 s on 4 vCPUs (Intel Xeon).", "Together these used 2.1 vCPU-hours."]}}